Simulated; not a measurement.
{"formula": "Na3Li3MnBr8", "space_group": "R-3m", "property": "orbital make-up of the electronic states", "method": {"name": "r²SCAN+U+rVV10 (U = 1.7 eV on Mn), with Löwdin's projections of the states", "program": "our DFT code", "known_error": "In our tests on eleven compounds of Cr to Ni, VASP's U, which acts on other orbitals than our DFT code's, gave the d states 1 to 9 points more of the valence edge, in one made the lowest empty state another band's, and moved the d states' centre up by up to 0.4 eV and the anion's p down by up to 0.6 in the five where those were compared, while another choice of orbitals often changes a share by 10 to 60% of itself."}, "notes": ["Our DFT code projects the states on free atoms' orbitals, made orthogonal by Löwdin's method, and our own script averages over energy, so counts and shares are approximate.", "A shell's centre is the mean energy of the middle 80% of its filled states, over all its element's atoms, and its marks are the means around their 10% and 90% points. Its count includes its share of the bonds, so a formally empty shell has one too.", "Energies are from the valence-band top, and states are counted down to −12 eV, or −17 for Br 4p. A shell may have gaps between its marks, so its centre is a mean and needn't be a level. Weight in a distant band can pull a mark far out, and the centre too.", "The U lowers the filled states of the shell that it acts on and raises the empty ones, so these figures depend on its size.", "The shares of the highest filled and the lowest empty state are means over any states that are degenerate with them. Those within 0.3 eV can differ, since a flatter band nearby can outweigh that state.", "The rest of the states lies in shells that aren't named, such as most elements' outer s, or in no orbital, as between the atoms. Most metals' empty p shells aren't projected on, so their neighbours' counts and shares take in part of that weight.", "These states are calculated without spin–orbit coupling, which would split Br 4p.", "The remaining notes are on the crystal's structure and ground state.", "In our tests on five chlorides and bromides, the gap in r²SCAN with a U was up to 1.5 eV too narrow.", "r²SCAN+U+rVV10 can choose the wrong magnetic order, or give one to a crystal that really has none."], "values": {"filled_shells": {"Mn 3d": {"electrons_per_atom": 5.2, "centre_eV": -3.14, "lower_mark_eV": -3.8, "upper_mark_eV": -1.0}, "Br 4p": {"electrons_per_atom": 5.7, "centre_eV": -1.88, "lower_mark_eV": -3.2, "upper_mark_eV": -0.9}}, "shares_within_0.3_eV_of_the_valence_band_top_percent": {"Br 4p": 77, "Mn 3d": 22, "the rest": 1}, "shares_within_0.3_eV_of_the_conduction_band_bottom_percent": {"Mn 3d": 91, "Br 4p": 2, "the rest": 7}, "shares_of_the_highest_filled_state_percent": {"Br 4p": 78, "Mn 3d": 22, "the rest": 1}, "shares_of_the_lowest_empty_state_percent": {"Mn 3d": 90, "Br 4p": 1, "the rest": 9}}, "structure": {"cell": {"a": 7.9, "c": 20.032}, "sites": [["Na", "9d", 0.5, 0, 0.5], ["Li", "9e", 0.5, 0, 0], ["Mn", "3a", 0, 0, 0], ["Br", "6c", 0, 0, 0.2565], ["Br", "18h", 0.1645, 0.8355, 0.0756]], "relaxed_in": "r²SCAN+U+rVV10 (U = 1.7 eV on Mn)", "starting_structure": "a calculated one from the Alexandria database"}, "ground_state": {"method": "r²SCAN+U+rVV10", "program": "our DFT code", "energy_above_hull_meV_per_atom": 7, "magnetic_order": "antiferromagnetic"}, "notes_on_the_results": {"notes": ["The remaining notes are on the crystal's structure and ground state.", "The spins lie 7.9 Å or more apart and hardly couple, so they would be paramagnetic at all but the lowest temperatures."]}, "run_times": {"this_property": ["Our DFT code, r²SCAN+U+rVV10 single point with density of states (30 atoms, 36 k-points, 245-point k-mesh for the density of states, spin-polarised): 1.9 min on 16 vCPUs (Intel Xeon)."]}}